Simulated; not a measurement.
{"formula": "Cr6Rh5Ir", "space_group": "Immm", "property": "Bader charges", "method": {"name": "r²SCAN, with Bader's analysis of the density", "program": "our DFT code", "known_error": "In our tests on over 100 crystals, our DFT code's and VASP's mean charges of an element differed by 0.01 e in the median, and by about 0.3 e at most, in perchlorates, where our DFT code's match a calculation with all the electrons."}, "notes": ["Sites are numbered by element in the order of the structure's list, and are given only where an element's atoms differ by 0.05 e or more.", "A Bader charge is not an oxidation state: in a salt it's usually smaller, and in an alloy it also counts how the atoms share the space.", "Our own script averages the atoms' charges, and gives any maximum of the density on a bond between two like atoms of a non-metal or metalloid to those atoms.", "Electrons between the atoms, as in an electride, count as an atom's unless the density has a maximum there.", "The values leave out spin–orbit coupling.", "The remaining notes are on the crystal's structure and ground state.", "r²SCAN puts the magnetic metals Cr, Fe and Co too low in energy beside many of their compounds, so one that has been made can seem unstable, most of all where that element is among its competing phases.", "r²SCAN can give a metal moments that are too large, or that the real one lacks, and can choose the wrong order.", "r²SCAN's large moments on Cr made several metals' volumes over 5% too large in our tests."], "values": {"mean_charges_e": {"Cr": 0.83, "Rh": -0.78, "Ir": -1.11}, "charges_of_unlike_sites_e": {"Rh1": -0.79, "Rh2": -0.81, "Rh3": -0.74}, "mean_basin_volumes_Å3": {"Cr": 10.3, "Rh": 16.6, "Ir": 18.6}}, "structure": {"cell": {"a": 3.847, "b": 7.358, "c": 11.536}, "sites": [["Cr", "4g", 0, 0.2504, 0], ["Cr", "8l", 0, 0.2499, 0.3335], ["Rh", "2b", 0, 0.5, 0.5], ["Rh", "4i", 0, 0, 0.166], ["Rh", "4j", 0.5, 0, 0.333], ["Ir", "2c", 0.5, 0.5, 0]], "relaxed_in": "r²SCAN", "starting_structure": "a calculated one from the Alexandria database"}, "ground_state": {"method": "r²SCAN", "program": "our DFT code", "energy_above_hull_meV_per_atom": 10, "magnetic_order": "antiferromagnetic"}, "run_times": {"this_property": ["Our DFT code, r²SCAN single point with Bader charges (24 atoms, 270 k-points, spin-polarised): 67 s on 16 vCPUs (AMD EPYC)."]}}